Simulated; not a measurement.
{"series": "Sb adatoms on α-quartz SiO₂(0001), with different endings", "what_changes": "the surface's ending", "about": "These values are gathered from the members' own records, and the series may have further members that aren't given here. A pair of members is compared in the methods that have both. The methods disagree on it if two put it in opposite orders, each by more than any stated margin, and it's otherwise too close to tell if one is within that margin. Signs are counted likewise. A percentage is null where the mean size is within the margin. Agreement between methods doesn't show that they're right.", "quantities": [{"quantity": "adsorption energy, in eV", "methods_and_checks": ["Plane-wave PAW in the DFT code. Sites and paths were searched on a learned potential that was corrected to each member's first method, and were converged in every semilocal one, while any hybrid's values are single points. An adsorption energy is from the clean slab and the free atom, and is negative where the atom binds. Against 26 measured adsorption energies of metal atoms, nearly all on metals, r²SCAN+rVV10's median error is 26% (0.53 eV; always guessing the measured median gives 15%), and it binds too strongly in 21. That misses our mark of 10%."], "members": [{"member": "bare α-quartz SiO₂(0001), closed by siloxane bridges", "note": "Its own record lists a doubt.", "r²SCAN+rVV10": -0.138, "rev-vdW-DF2": -0.144, "PBEsol": -0.018, "HSE06+D3(BJ)": -0.249}, {"member": "α-quartz SiO₂(0001) with 9.7 geminal silanols per nm²", "note": "Its own record lists a doubt, and the adatom is only metastable on the surface. The search's lowest site opens no bond of the surface's caps. A separate start, with the atom inside one of the surface's bonds to H, ended with one O–H bond open, 0.62 eV lower in r²SCAN+rVV10. So any barriers are those of a metastable adatom, and the barrier to that reaction wasn't calculated. Any adsorption energy in this series is that of the opened structure.", "r²SCAN+rVV10": -0.798, "rev-vdW-DF2": -0.935, "PBEsol": -0.843}], "agreement": {"margin": 0.02, "all methods": {"on_each_member's_sign": {"agree": 1, "disagree": 0, "too_close_to_tell": 1}, "on_each_pair's_order": {"agree": 1, "disagree": 0}}, "rev-vdW-DF2 against r²SCAN+rVV10": {"on_each_member's_sign": {"agree": 2, "disagree": 0}, "on_each_pair's_order": {"agree": 1, "disagree": 0}, "mean_difference": -0.0715, "mean_absolute_difference_as_percent_of_the_mean_size": 15.3, "mean_absolute_difference_in_changes_between_members_as_percent_of_their_mean_size": 19.8}, "PBEsol against r²SCAN+rVV10": {"on_each_member's_sign": {"agree": 1, "disagree": 0, "too_close_to_tell": 1}, "on_each_pair's_order": {"agree": 1, "disagree": 0}, "mean_difference": 0.0375, "mean_absolute_difference_as_percent_of_the_mean_size": 17.6, "mean_absolute_difference_in_changes_between_members_as_percent_of_their_mean_size": 25.0}}}]}